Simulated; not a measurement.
{"material": "amorphous Ta₃₆Al₃₅Hf₂₉ oxide", "nominal_atomic_percent": {"Al": 11.65, "Hf": 9.65, "O": 66.72, "Ta": 11.98}, "how_its_cells_were_made": "The learned potential PET-MAD-S 1.6 cooled 6 melts of about 102 atoms (starting temperature 4200 to 4500 K) at 92 to 99 K/ps, with its pressure corrected to DFT's, to 45% of their starting temperature, and then to 300 K in a few ps. VASP, in r²SCAN+rVV10 without spin, then relaxed each glass's atoms and volume at 0 K. Springs kept the hot anions from pairing. So fast a quench leaves more disorder than a real glass has, and the composition may really crystallise or unmix.", "cell": "Number 4 of 6. One cell's values scatter about the glass's.", "atoms_in_the_cell": {"Al": 12, "Hf": 10, "O": 68, "Ta": 12}, "structure": {"method": "A learned potential's quench, last relaxed in r²SCAN+rVV10 by our DFT code.", "cubic_cell_side_angstrom": 10.907, "positions_angstrom": {"Al": [[3.36, 1.99, 5.79], [8.01, 7.55, 5.0], [0.92, 6.0, 1.46], [5.03, 0.92, 3.91], [1.84, 0.33, 3.49], [1.7, 10.31, 9.87], [0.12, 5.38, 9.38], [10.3, 9.53, 7.54], [5.79, 9.92, 7.81], [4.23, 5.53, 5.04], [8.04, 1.9, 3.56], [3.88, 8.13, 9.39]], "Hf": [[7.52, 7.58, 8.51], [9.6, 2.18, 6.52], [10.32, 8.44, 10.4], [9.02, 4.82, 3.55], [7.28, 1.82, 8.92], [8.29, 5.0, 10.43], [7.97, 10.58, 5.61], [5.16, 4.45, 9.54], [0.16, 2.46, 9.57], [9.55, 5.45, 6.67]], "O": [[5.5, 0.56, 8.59], [1.08, 9.61, 3.63], [7.87, 1.14, 1.97], [1.23, 9.22, 0.24], [3.13, 0.85, 4.52], [9.35, 5.78, 8.75], [0.44, 2.83, 7.43], [0.34, 6.56, 10.71], [5.05, 10.12, 6.27], [2.59, 5.52, 1.33], [4.94, 7.06, 4.74], [6.74, 5.8, 9.25], [10.75, 1.77, 0.58], [8.36, 5.35, 1.51], [9.22, 9.01, 4.89], [4.26, 6.39, 9.98], [4.89, 4.59, 0.76], [2.11, 3.0, 1.71], [7.53, 6.45, 3.63], [3.62, 7.77, 2.57], [0.63, 5.73, 7.48], [0.3, 8.52, 6.42], [9.29, 2.98, 2.73], [0.93, 7.58, 2.23], [3.51, 8.31, 0.27], [2.42, 3.42, 5.68], [6.82, 8.86, 4.88], [8.4, 7.37, 10.76], [9.29, 1.95, 8.74], [2.9, 5.83, 6.22], [3.96, 4.64, 3.54], [4.79, 2.1, 2.57], [5.55, 8.44, 8.76], [4.33, 2.53, 10.22], [1.82, 1.16, 9.77], [2.57, 7.81, 8.25], [7.37, 0.21, 10.16], [6.8, 0.73, 4.24], [9.59, 6.49, 4.88], [3.65, 4.38, 8.21], [0.03, 4.8, 2.4], [7.5, 1.47, 6.83], [9.64, 9.92, 0.61], [5.97, 6.8, 1.43], [9.16, 1.24, 4.78], [10.1, 4.1, 10.41], [3.39, 10.12, 9.38], [7.14, 3.39, 10.22], [9.48, 7.8, 2.58], [3.13, 1.72, 7.49], [5.07, 2.16, 5.4], [0.33, 9.82, 8.98], [9.74, 0.07, 6.82], [5.92, 3.15, 8.02], [1.38, 4.11, 9.3], [7.46, 3.49, 4.35], [10.01, 4.02, 5.27], [8.27, 3.88, 6.98], [7.91, 6.83, 6.68], [0.61, 1.54, 3.43], [7.44, 9.53, 7.42], [2.59, 10.76, 1.97], [5.52, 4.82, 5.98], [7.13, 9.11, 1.7], [9.38, 8.41, 8.61], [3.02, 8.73, 5.57], [1.16, 6.92, 4.7], [4.79, 10.12, 3.4]], "Ta": [[10.81, 8.11, 4.05], [7.77, 7.26, 1.84], [0.2, 2.74, 2.1], [4.17, 6.59, 1.02], [4.87, 8.92, 4.79], [7.95, 10.59, 0.91], [6.49, 3.29, 6.13], [3.85, 3.59, 2.03], [1.97, 7.55, 6.47], [2.05, 4.26, 7.31], [2.31, 8.93, 1.84], [3.75, 1.18, 9.12]]}}, "density": {"method": "The volume that VASP's r²SCAN+rVV10 gave after the learned potential's quench.", "known_error": "It was 4% from the measured density (root mean square) in 45 oxide glasses and dense films.", "g_per_cm3": 6.87}, "thermal_conductivity": {"method": "Calculated by the harmonic theory of Allen and Feldman, in r²SCAN+rVV10 without spin, by our plane-wave PAW DFT code. That relaxed the cell's atoms again at its volume, to 0.003 eV/Å, and found its force constants by perturbation theory, at 500 eV and Γ. They were interpolated to 4×4×4 wavevectors, with the long-ranged forces of the Born charges. A mode's diffusivity sums its couplings to the others by the heat flux, and we gave that sum's delta function a Gaussian's standard deviation of 1.2 meV, which is four spacings of the lower half of the modes. The modes have Bose–Einstein statistics, and the structure is frozen at every temperature. Anharmonicity, the long free paths of sound waves, any electrons' heat and a film's interfaces are left out.", "known_error": "It usually reads low, and it failed its check on films. For about 55 bulk oxide glasses at room temperature, it gave a median 0.8 of the measured value, and 0.65 to 1.1 for eight in ten. About a quarter of those were measured as diffusivities, which we multiplied by our own heat capacities. For 19 oxide and nitride films the median was 0.8 too, but that range was 0.5 to 1.6, and it predicted the changes between one laboratory's films no better than assuming none. In–Zn and In–Ga–Zn oxides read 0.45 to 0.75, and no oxide of Hf or Zr could be checked. Other temperatures are nearly unchecked, and the cold values can be much lower still, as Si₃N₄'s was at 100 K.", "at_300_k_w_per_m_k": 0.761, "along_x_y_and_z_at_300_k_w_per_m_k": [0.826, 0.765, 0.692], "by_temperature_w_per_m_k": {"100 K": 0.377, "150 K": 0.52, "200 K": 0.625, "250 K": 0.703, "300 K": 0.761, "400 K": 0.837, "500 K": 0.88, "600 K": 0.907}}, "dielectric_response": {"method": "Perturbation theory in r²SCAN+rVV10 by our DFT code, on a shifted 2×2×2 mesh, with the ions' part from the harmonic modes at Γ. One soft mode can dominate that part in a cell.", "known_error": "These weren't themselves checked against measurements. In 356 oxide cells both constants were a median 2% above those of a method in VASP, whose static constant erred by about 25% against measured oxides. That one was 1.6 to 1.8 times too high for five of nine films with much La or Zr, and only 0.4 to 0.6 of the four highest measured constants, those of Nb₂O₅, SrTa₂O₆, LaLuO₃ and a bismuth borate.", "electronic_dielectric_constant": 3.75, "static_dielectric_constant": 13.2, "mean_born_charges_e": {"Al": 3.05, "Hf": 4.84, "O": -2.21, "Ta": 5.46}}, "run_times": ["r²SCAN+rVV10 relaxation, perturbation theory with a field and Allen–Feldman sums in our DFT code (102 atoms): 632 s on 16 vCPUs (AMD EPYC)."]}